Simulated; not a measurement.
{"formula": "RbPbMoF6", "space_group": "Imma", "property": "electric field gradients and quadrupole couplings", "method": {"name": "r²SCAN+U (U = 2.7 eV on Mo)", "program": "dft", "known_error": "In our tests on 74 crystals, none a known magnet or with a U, 83 quadrupole couplings lay typically 10% from the measured ones, but small ones can be far off, and in four salts with nearly degenerate d orbitals Fe's Mössbauer splittings were mostly 1.6 to 3 times too large."}, "notes": ["The gradients are for atoms at rest. Vzz is the tensor's principal value of largest size. A coupling is the size of eQVzz/h, for the isotope's tabulated quadrupole moment Q (Stone, IAEA, INDC(NDS)-0833, 2021). A site's number counts its element's sites in the structure's order.", "Spin–orbit coupling is left out, which can move the gradients at and beside Pb. In our tests it moved some heavy elements' by next to nothing, and Bi's in Bi₂Se₃ by over half.", "We haven't compared a gradient at Pb with measurement, so the known error doesn't cover it.", "The gradients are those of the magnetic state, whose order, uneven filling of the orbitals or slight distortion can give a site a gradient or an asymmetry that the structure's symmetry forbids. Where it makes a site's atoms differ, the largest is given. An NQR line leaves out the hyperfine field of that order, which would split it.", "The remaining notes are on the crystal's structure and ground state.", "The gap in r²SCAN+U may be too narrow, but a U on Mo or W can also open a gap in a crystal that is really a metal.", "r²SCAN+U can choose the wrong magnetic order, or give one to a crystal that really has none."], "caution": "Some of these results are doubtful; see the notes after them.", "values": {"sites": {"Rb": {"Vzz_1e21_V_per_m2": -2.29, "asymmetry": 0.98, "isotope": "87Rb", "quadrupole_coupling_size_MHz": 7.38, "highest_NQR_line_MHz": 4.24}, "Pb": {"Vzz_1e21_V_per_m2": -21.4, "asymmetry": 0.76}, "Mo": {"Vzz_1e21_V_per_m2": 10.6, "asymmetry": 0.08, "isotope": "95Mo", "quadrupole_coupling_size_MHz": 5.65, "highest_NQR_line_MHz": 1.69}, "F1": {"Vzz_1e21_V_per_m2": 7.17, "asymmetry": 0.6}, "F2": {"Vzz_1e21_V_per_m2": -2.77, "asymmetry": 0.72}, "F3": {"Vzz_1e21_V_per_m2": 6.42, "asymmetry": 0.52}}}, "structure": {"cell": {"a": 7.669, "b": 7.992, "c": 10.776}, "sites": [["Rb", "4e", 0, 0.25, 0.5943], ["Pb", "4a", 0, 0, 0], ["Mo", "4c", 0.25, 0.25, 0.25], ["F", "4e", 0, 0.25, 0.1755], ["F", "4e", 0, 0.25, 0.8762], ["F", "16j", 0.2148, 0.071, 0.3833]], "relaxed_in": "r²SCAN+U (U = 2.7 eV on Mo)", "starting_structure": "a calculated one from the Alexandria database"}, "ground_state": {"method": "r²SCAN+U", "program": "dft", "energy_above_hull_meV_per_atom": 31, "magnetic_order": "ferromagnetic", "kind_of_order_is_decided_in_this_method": false}, "notes_on_the_results": {"notes": ["Where the asymmetry is near 1, Vzz's sign and axis say little.", "The remaining notes are on the crystal's structure and ground state.", "The magnetic order is undecided, since the lowest states are too close to rank with confidence.", "The gap depends on the order: in r²SCAN+U and on the same k-points, another state, with opposed spins and no net moment, has a gap that is 0.11 eV wider."]}, "run_times": {"this_property": ["r²SCAN+U single point with electric field gradients (18 atoms, 128 k-points, spin-polarised): 14 s on 16 vCPUs (Intel Xeon)."]}}